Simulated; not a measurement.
{"formula": "ZnAl2O4", "space_group": "Fd-3m", "property": "surface energy and band edges", "of": {"face": "(1 1 0)", "termination": "half a plane of Al, with O at 0.16 Å beneath it as cut"}, "method": {"name": "r²SCAN on a slab, with HSE06 for the band edges that are marked so", "program": "dft", "known_error": "In our tests on ten faces, ionisation energies were on average 0.4 eV off in HSE06 and 0.8 in r²SCAN, and up to 1.1 and 1.7 too low (MgO), and seven faces' affinities 0.3 and 0.4 eV off on average, and up to 0.9 and 1.2; the surface energy is untested."}, "notes": ["The band edges are the crystal's own, and leave out the face's states in the gap.", "The cut leaves half of one plane on each side, and a face that ends in a whole plane can have very different values.", "The cut breaks 13.0 Al–O (1.91 Å) and 8.7 Zn–O (1.95 Å) bonds per nm², for the two new faces together.", "The slab is bare and stoichiometric. A learned potential (PET-OMat) chose its cut and starting positions, from which r²SCAN relaxed it, with its middle held. A reconstruction may have been missed.", "The remaining notes are on the crystal's structure and ground state.", "The gap in r²SCAN is typically 20 to 30% too narrow, by our tests."], "caution": "Some of these results are doubtful; see the notes after them.", "structure": {"origin_choice": 2, "cell": {"a": 8.079}, "sites": [["Zn", "8a", 0.125, 0.125, 0.125], ["Al", "16d", 0.5, 0.5, 0.5], ["O", "32e", 0.2641, 0.2641, 0.2641]], "relaxed_in": "r²SCAN", "starting_structure": "a measured one from the Crystallography Open Database", "slab": {"atoms": 168, "thickness_A": 17.1, "surface_cell": {"a": 8.08, "b": 11.43, "gamma": 90.0}}}, "values": {"surface_energy_J_per_m2": 2.56, "ionisation_energy_eV": 6.62, "electron_affinity_eV": 1.85, "ionisation_energy_hse06_eV": 7.4, "electron_affinity_hse06_eV": 1.41, "gap_at_face_eV": 2.01, "filled_surface_states_above_valence_top_eV": 0.84, "empty_surface_states_below_conduction_bottom_eV": 1.92, "tensile_surface_stress_averaged_over_directions_N_per_m": -0.2, "outer_atoms_move_out_from_slab_middle_A": {"Al": {"least": -0.36, "greatest": -0.19}}}, "ground_state": {"method": "r²SCAN", "program": "dft", "energy_above_hull_meV_per_atom": 0, "magnetic_order": "none"}, "notes_on_the_results": {"notes": ["Relaxing forms new Al–O bonds of 1.81 Å in place of severed ones.", "It moves O atoms by up to 2.8 Å, so the values are of a face that has rearranged, and may no longer end as it was cut.", "Another cut of this face, which the learned potential puts about as low or lower, wasn't calculated to the end or failed a check."]}, "run_times": {"this_property": ["The learned potential PET-OMat, screening and relaxations of candidate slabs, 4 runs (at most 128 atoms): from 46 s (1 face) to 5.2 min (7 faces) on 16 vCPUs, summing to 16 min.", "r²SCAN relaxation in a fixed cell, 6 runs (cell with vacuum): from 3.5 min (84 atoms, 4 k-points, 6 steps) to 26 min (112 atoms, 4 k-points, 18 steps) on 16 vCPUs, summing to 55 min.", "r²SCAN single point, 13 runs (cell with vacuum): from 15 s (84 atoms, 4 k-points) to 10 min (112 atoms, 60 k-points) on 16 vCPUs, summing to 50 min.", "r²SCAN single point, 7 runs: from 8 s (14 atoms, 108 k-points) to 2.5 min (14 atoms, 1,610 k-points) on 4 vCPUs, summing to 6.0 min.", "r²SCAN single point with band energies, 3 runs (cell with vacuum): from 5.6 min (140 atoms, 15 k-points, bands at 18 k-points) to 11 min (168 atoms, 6 k-points, bands at 17 k-points) on 16 vCPUs, summing to 22 min.", "r²SCAN single point with band energies (14 atoms, 4×4×4 k-mesh, bands at 1 k-point): 3 s on 4 vCPUs (Intel Xeon).", "HSE06 single point, 3 runs: from 10 s (14 atoms, 4×4×4 k-mesh) to 47 min (84 atoms, 6 k-points, cell with vacuum) on 16 vCPUs, summing to 56 min.", "HSE06 single point (112 atoms, 4 k-points, cell with vacuum): 22 min on 32 vCPUs (AMD EPYC).", "Together these used 65 vCPU-hours.", "These runs were for 5 cuts of its faces together."]}}